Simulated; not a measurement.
{"formula": "Cr2Zn9Ga3", "space_group": "P-3m1", "property": "magnetic ground state among collinear orders", "method": {"name": "r²SCAN", "program": "dft", "known_error": "On metals of V to Ni other than oxides and halides in our tests, it told rightly whether a magnet has a net moment or is an antiferromagnet in 82 of 96, made strong magnets' net moments 14% too large on average, and gave moments to 13 of 22 that have no magnetic order. Its competing phases and elements may have used any of our builds. Put on one zero, their energies agreed within 0.13 meV per atom in nine of ten, but about one magnetic run in fifty ended in another state."}, "notes": ["The moments are spins alone, and a site's is that within a sphere whose radius is about 0.4 of its atom's shortest bond.", "A label such as Zn2 counts that element's sites, in the structure's order.", "r²SCAN puts the magnetic metals Cr, Fe and Co too low in energy beside many of their compounds, so one that has been made can seem unstable, most of all where that element is among its competing phases.", "Plain r²SCAN's moments in the antiferromagnetic metals that we tested were about right where the measured ones are large, but 1 to 2 μB too high where those are about 2 μB or less. Plain r²SCAN also gives moments, small or large, to many metals that have no magnetic order."], "values": {"magnetic_order": "antiferromagnetic", "kind_of_order_is_decided_in_this_method": true, "net_moment_μB_per_formula_unit": 0.0, "site_moments_μB": {"Cr": [2.49, -2.49], "Zn2": [0.04, -0.04]}}, "structure": {"cell": {"a": 5.389, "c": 8.556}, "sites": [["Cr", "2d", "1/3", "2/3", 0.2602], ["Zn", "3e", 0.5, 0, 0], ["Zn", "6i", 0.1597, 0.8403, 0.7565], ["Ga", "3f", 0.5, 0, 0.5]], "relaxed_in": "r²SCAN", "starting_structure": "a guess, made by putting other elements into another crystal's structure, and relaxing or resizing it with learned potentials"}, "ground_state": {"method": "r²SCAN", "program": "dft", "energy_above_hull_meV_per_atom": 54}, "notes_on_the_results": {"notes": ["Spins are opposed in all of the Cr–Cr pairs at 5.15 Å and in none at 5.39 Å. The spins form alternating (001) layers, 4.1 to 4.5 Å apart.", "This is the lowest state found from eight collinear starts. With the two compared states relaxed and with the full k-points, this state lies 188 meV per Cr below the state without moments."]}}